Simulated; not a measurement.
{"formula": "CsOCN", "space_group": "Ima2", "property": "effective masses", "method": {"name": "r²SCAN without spin–orbit coupling or phonons, as the bare bands' conductivity masses, averaged over each edge's carriers at 300 K", "program": "The DFT code and BoltzTraP2 26.3.1", "known_error": "We have no test on bands as narrow as its holes', whose masses depend strongly on the functional, and whose real carriers often hop as small polarons, while in our tests the electrons' masses of 12 semiconductors were 8% off HSE06's."}, "notes": ["A carrier's mass is the harmonic mean over directions.", "The distance to the next band is the least at one k-point, among the states within 0.1 eV of the edge.", "The remaining notes are on the crystal's structure and ground state.", "The gap in r²SCAN is typically 20 to 30% too narrow, by our tests."], "structure": {"cell": {"a": 8.002, "b": 6.498, "c": 6.57}, "sites": [["Cs", "4a", 0, 0, 0], ["C", "4b", 0.25, -0.001, 0.4986], ["O", "4b", 0.25, 0.6318, 0.1316], ["N", "4b", 0.25, 0.1258, 0.3683]], "relaxed_in": "r²SCAN", "starting_structure": "a calculated one from the Materials Project"}, "values": {"electron_mass_mₑ": 0.55, "electron_masses_by_direction_mₑ": {"along b": 0.52, "along c": 0.53, "along a": 0.58}, "electron_density_of_states_mass_mₑ": 0.54, "effective_density_of_conduction_states_at_300_K_per_cm3": 1e+19, "conduction_bottom_at": "Γ", "distance_to_the_next_conduction_band_eV": 1.49, "hole_mass_mₑ": 7.7, "hole_masses_by_direction_mₑ": {"along b": 6.3, "along c": 8.6, "along a": 8.6}, "hole_density_of_states_mass_mₑ": 17, "effective_density_of_valence_states_at_300_K_per_cm3": 1.7e+21, "valence_top_at": "Γ", "distance_to_the_next_valence_band_eV": 0.0}, "ground_state": {"method": "r²SCAN", "program": "dft", "energy_above_hull_meV_per_atom": 13, "magnetic_order": "none"}, "notes_on_the_results": {"notes": ["The remaining notes are on the crystal's structure and ground state.", "The crystal lies 13 meV per atom above another structure of this formula, one from our own calculations in space group R3c."]}, "run_times": {"this_property": ["r²SCAN single point with band energies (8 atoms, 4×4×4 k-mesh, bands at 58 k-points): 12 s on 4 vCPUs (AMD EPYC).", "r²SCAN single point with band energies, 4 runs (8 atoms, 4×4×4 k-mesh): from 7 s (bands at 239 k-points) to 15 s (bands at 320 k-points) on 16 vCPUs, summing to 40 s.", "BoltzTraP2, band interpolation and Boltzmann transport (8 atoms, 5 bands, 545 irreducible k-points): 9 s on 4 vCPUs (AMD EPYC).", "Together these used 12 vCPU-minutes."]}}